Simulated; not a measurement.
{"title": "H(g) + Cl* → HCl(g), at a surface Sn atom next to Ge on Cl-covered Ge(001)-2×1", "sort": "abstraction by a radical", "process": "epitaxy on Ge from the vapour, or its doping, pretreatment or contamination", "equation": "H(g) + Cl* → HCl(g)", "surface": "Cl-covered Ge(001)-2×1: rows of dimers, eight to a cell. Each dangling bond bears Cl. The site is the two atoms of one dimer (Sn and Ge), which each bear Cl. The step takes place at the first of those two atoms. In the equation, * marks a group on the surface.", "molecules": ["atomic hydrogen"], "series": [{"series": "abstraction by a radical, as the site's atoms change (reaction: H(g) + Cl* → HCl(g); crystal: Ge; face: (001)-2×1; cover of the other sites: Cl)", "what_changes": "the site's atoms", "here": "at a surface Sn atom next to Ge"}, {"series": "abstraction by a radical, as the reaction changes (crystal: Ge; face: (001)-2×1; cover of the other sites: Cl; at a surface Sn atom next to Ge)", "what_changes": "the reaction", "here": "H(g) + Cl* → HCl(g)"}], "method": {"slab": "The slab has 7 atomic layers, and was built at the bulk's r²SCAN+rVV10 lattice constants. Its lowest two layers are held, as is the underside's ending of H. The top's reconstruction and cover were chosen, and weren't tested against others. For this record DFT relaxed all but the 64 held atoms of the slab's 160 (SnGe₁₁₁H₃₂Cl₁₆), in a periodic cell of 16.00 by 16.00 Å at 90° (2.56 nm²) that is 30 Å high.", "dft": "Plane-wave PAW DFT in our DFT code, with a cutoff of 510 eV (around which the plane waves fade out), the single k-point (0.25, 0.25), Gaussian smearing of 0.02 eV and a dipole correction. Each gas is one molecule in a box, at the same cutoff. Structures were converged on r²SCAN+rVV10's own forces, to 0.03 eV/Å unless a doubt says otherwise, by our optimiser, in which a learned potential only chooses the next point. Each energy is then a single point with a search for lower electronic states, magnetic ones included. The values in HSE06-D3(BJ), rev-vdW-DF2 and RPBE are such single points on r²SCAN+rVV10's structures, and not those methods' own minima or saddles. RPBE has no dispersion term, so can put a state that dispersion binds, as it does a large adsorbed molecule, far too high.", "search": "Paths were searched with the potential PET-MAD (PET-MAD-S 1.6, learned from r²SCAN without spin), with D3(BJ) added. From 1 choice of reacting atoms it relaxed 105 poses with the bonds half made, tried to climb from 11 of them to saddles, and drove the bonds from 10 other starts, and found 18 paths, repeats included. 2 of the lowest paths were then tried in DFT. The record gives one that runs downhill from the gas if there is one, and otherwise the lowest, preferring those without side reactions. Each saddle has a negative curvature in DFT, and was followed down on both sides. A lower path, or another reaction altogether, may exist. Any barrier between the gas and the path's start wasn't searched for in DFT.", "clusters": "A value “on a cluster” is the slab's in HSE06-D3(BJ), plus the named method's less HSE06-D3(BJ)'s on H10ClGe3Sn, which is cut from each structure around the reacting atoms, with H on its 9 cut bonds. A gas is its own cluster. Those runs are our DFT code's, all-electron and scalar-relativistic, with the functionals in x2c-TZVPPall with added diffuse functions, and with no counterpoise correction. CCSD(T) is on restricted Hartree–Fock orbitals, with a frozen core and frozen natural orbitals, in x2c-TZVPPall, and MP2 adds the step to x2c-QZVPPall with diffuse functions, without extrapolating. Whatever the cluster leaves out, such as most of a molecule's binding by dispersion, stays the hybrid's. As a test of the cut, the change from r²SCAN+rVV10 to HSE06-D3(BJ) in the reaction energy differs by 0.01 eV between cluster and slab, or 1% of that value.", "zero_point_terms": "They are harmonic, from the vibrations of 6 atoms at and around the reacting bonds, with all the others held. Each is for r²SCAN+rVV10's own states, and needn't suit a method whose value is between others.", "warnings": "The optimiser's points go through the program's interface for dynamics, which can warn of a trajectory's energy whenever the search jumps to an unrelated structure. A real change of electronic state at a given structure shows against its single point, and is then listed as a doubt."}, "known_errors": ["This sort of step missed our check against measurements. Against 3 measured activation energies for an H atom to take hydrogen from silicon or diamond, with zero-point terms added and the lowest of our mechanisms for each, r²SCAN+rVV10 was off by 0.15 eV on average (131% of their mean size), and too low in each. Most of that error is diamond's, as silicon has almost no barrier.", "In 94 random steps of this kind, a second search with two to four times the tries found a path more than 0.1 eV lower, or one with no barrier, in 6, where barriers averaged 1.0 eV. Six slower ones hadn't ended, and neither search can find a mechanism that wasn't among its routes.", "On our structures, mostly of non-metals, VASP's single points repeated 133 of r²SCAN+rVV10's barriers to 0.008 eV on average (1% of their mean size), and 159 reaction energies to 0.012 eV (1%). A finer k-mesh moved such values by under 0.01 eV on average (under 1%), and by 0.17 eV at most.", "Energies are electronic ones, extrapolated to no smearing, with no zero-point, thermal or entropy terms and no spin–orbit coupling. They hold for this slab and coverage, and the slab's size wasn't varied for this case."], "reacting_bonds": {"site_and_mechanism": "the radical bonds to the Cl atom", "bonds_to_form": ["H161–Cl159"], "bonds_to_break": ["Sn11–Cl159"]}, "outcome": "One saddle was found on the path. The path's largest rise is from intermediate 2 to the products apart.", "values": [{"quantity": "barrier", "definition": "The energy of the saddle less that of intermediate 1.", "eV": {"r²SCAN+rVV10": 0.05, "CCSD(T) on a cluster": 0.15, "HSE06-D3(BJ)": 0.1, "rev-vdW-DF2": 0.01, "RPBE": 0.03, "ωB97M-V on a cluster": 0.18}, "agreement": "The slab's 3 methods with dispersion span 0.09 eV.", "zero_point_term_to_add_eV": {"r²SCAN+rVV10": -0.02}}, {"quantity": "saddle's energy from the gas", "definition": "The energy of the saddle less that of the reactants apart. It's negative where the saddle lies below the gas's level.", "eV": {"r²SCAN+rVV10": -0.02, "CCSD(T) on a cluster": 0.13, "HSE06-D3(BJ)": 0.08, "rev-vdW-DF2": -0.06, "RPBE": 0.1, "ωB97M-V on a cluster": 0.18}, "agreement": "The slab's 3 methods with dispersion disagree on the sign, and span 0.14 eV.", "zero_point_term_to_add_eV": {"r²SCAN+rVV10": 0.01}}, {"quantity": "reverse barrier", "definition": "The energy of the saddle less that of intermediate 2. In RPBE, another of the path's saddles or minima gives a larger value, which is the one given.", "eV": {"r²SCAN+rVV10": 1.4, "CCSD(T) on a cluster": 1.51, "HSE06-D3(BJ)": 1.45, "rev-vdW-DF2": 1.58, "RPBE": 1.53, "ωB97M-V on a cluster": 1.58}, "agreement": "The slab's 3 methods with dispersion span 0.18 eV, or 13% of r²SCAN+rVV10's value.", "zero_point_term_to_add_eV": {"r²SCAN+rVV10": -0.18}}, {"quantity": "largest rise", "definition": "Each method's own largest rise from one state to a later one, between the reactants and the products, among the states that it calculated. In r²SCAN+rVV10 it's from intermediate 2 to the products apart.", "eV": {"r²SCAN+rVV10": 0.29, "CCSD(T) on a cluster": 0.26, "HSE06-D3(BJ)": 0.3, "rev-vdW-DF2": 0.29, "RPBE": 0.1, "ωB97M-V on a cluster": 0.28}, "agreement": "The slab's 3 methods with dispersion span 0.01 eV, or 3% of r²SCAN+rVV10's value.", "zero_point_term_to_add_eV": {"r²SCAN+rVV10": -0.04}}, {"quantity": "adsorption energy", "definition": "The energy of intermediate 1 less that of the reactants apart. It's negative where the gas binds, before it reacts. Only places near the reacting sites were searched.", "eV": {"r²SCAN+rVV10": -0.07, "CCSD(T) on a cluster": -0.02, "HSE06-D3(BJ)": -0.03, "rev-vdW-DF2": -0.07, "RPBE": 0.07, "ωB97M-V on a cluster": 0.0}, "agreement": "The slab's 3 methods with dispersion agree on the sign, and span 0.04 eV. RPBE, without dispersion, has the opposite sign to r²SCAN+rVV10.", "zero_point_term_to_add_eV": {"r²SCAN+rVV10": 0.03}}, {"quantity": "reaction energy", "definition": "The energy of the products apart less that of the reactants apart. It's negative where the step releases energy. The surface after was relaxed from this path's end, and may not be in its lowest form.", "eV": {"r²SCAN+rVV10": -1.13, "CCSD(T) on a cluster": -1.13, "HSE06-D3(BJ)": -1.07, "rev-vdW-DF2": -1.35, "RPBE": -1.47, "ωB97M-V on a cluster": -1.12}, "agreement": "The slab's 3 methods with dispersion agree on the sign, and span 0.28 eV, or 25% of r²SCAN+rVV10's value. RPBE, without dispersion, has the same sign as r²SCAN+rVV10.", "zero_point_term_to_add_eV": {"r²SCAN+rVV10": 0.15}}, {"quantity": "reaction energy before anything leaves", "definition": "The energy of the path's end less that of the reactants apart.", "eV": {"r²SCAN+rVV10": -1.42, "CCSD(T) on a cluster": -1.38, "HSE06-D3(BJ)": -1.37, "rev-vdW-DF2": -1.65, "RPBE": -1.43, "ωB97M-V on a cluster": -1.4}, "agreement": "The slab's 3 methods with dispersion agree on the sign, and span 0.28 eV, or 20% of r²SCAN+rVV10's value. RPBE, without dispersion, has the same sign as r²SCAN+rVV10.", "zero_point_term_to_add_eV": {"r²SCAN+rVV10": 0.19}}, {"quantity": "desorption energy of what leaves", "definition": "The energy of the products apart less that of the path's end. It includes the surface's relaxation afterwards, and no barrier to it was searched for.", "eV": {"r²SCAN+rVV10": 0.29, "CCSD(T) on a cluster": 0.25, "HSE06-D3(BJ)": 0.3, "rev-vdW-DF2": 0.29, "RPBE": -0.03, "ωB97M-V on a cluster": 0.28}, "agreement": "The slab's 3 methods with dispersion agree on the sign, and span 0.01 eV, or 3% of r²SCAN+rVV10's value.", "zero_point_term_to_add_eV": {"r²SCAN+rVV10": -0.04}}], "rate_constants": {"about": "log₁₀ of rates in s⁻¹ over one saddle at one site, by harmonic transition-state theory. Each takes its method's energies, and r²SCAN+rVV10's quantum vibrations of the atoms that the zero-point terms cover, with those under 50 cm⁻¹ raised to that. The spread is that of the methods with dispersion. It isn't the whole error, since tunnelling, other paths, anharmonic motion and the other atoms' entropy are left out. None is given where a barrier is too low for the theory, or from a molecule that the method binds by under 3kT. They haven't been checked against measurements, and aren't rates of growth or etching.", "tables": [{"of": "From the gas over the saddle. It's for a free site and an ideal gas at 1 Torr, and holds while adsorbed molecules mostly desorb again. None is given where they would mostly fill the site.", "rates": [{"celsius": 300, "log10_per_second": {"r²SCAN+rVV10": null, "CCSD(T) on a cluster": 5.1, "HSE06-D3(BJ)": 5.5, "rev-vdW-DF2": null, "RPBE": 5.4, "ωB97M-V on a cluster": 4.6}}, {"celsius": 400, "log10_per_second": {"r²SCAN+rVV10": null, "CCSD(T) on a cluster": 5.3, "HSE06-D3(BJ)": null, "rev-vdW-DF2": null, "RPBE": 5.5, "ωB97M-V on a cluster": 4.9}}, {"celsius": 500, "log10_per_second": {"r²SCAN+rVV10": null, "CCSD(T) on a cluster": 5.4, "HSE06-D3(BJ)": null, "rev-vdW-DF2": null, "RPBE": null, "ωB97M-V on a cluster": 5.1}}]}, {"of": "Backwards from intermediate 2 over the saddle. The molecule can desorb instead, so this doesn't rank gases by how readily they react.", "rates": [{"celsius": 300, "log10_per_second": {"r²SCAN+rVV10": 2.7, "CCSD(T) on a cluster": 1.7, "HSE06-D3(BJ)": 2.3, "rev-vdW-DF2": 1.1, "RPBE": null, "ωB97M-V on a cluster": 1.1}, "spread_in_decades": 1.6}, {"celsius": 400, "log10_per_second": {"r²SCAN+rVV10": 4.4, "CCSD(T) on a cluster": 3.5, "HSE06-D3(BJ)": 4.0, "rev-vdW-DF2": 3.0, "RPBE": null, "ωB97M-V on a cluster": 3.0}, "spread_in_decades": 1.4}, {"celsius": 500, "log10_per_second": {"r²SCAN+rVV10": 5.7, "CCSD(T) on a cluster": 4.9, "HSE06-D3(BJ)": 5.3, "rev-vdW-DF2": 4.5, "RPBE": null, "ωB97M-V on a cluster": 4.4}, "spread_in_decades": 1.3}]}]}, "notes": ["Where two minima follow each other on the path, the saddle between them wasn't located. They can differ in conformation or in bonding.", "In the potential, 10 of the 18 paths that were found reached the product with no saddle."], "states": {"about": "All of these are r²SCAN+rVV10's, unless a key names another method. An atom's number is its place in the cell, and a bonded neighbour is any atom within about 1.3 times the sum of the covalent radii, which at a saddle can be a mere contact. Energies count from the surface before the step, with any arriving gas far away. An imaginary wavenumber is from DFT's curvature along a direction that the optimiser's model gave, so its size is a lower limit. Stiff vibrations are the harmonic ones above 1300 cm⁻¹, of the atoms around the reacting bonds alone. Bader's charges are left out where their basins were doubtful, and on a slab with covalent bonds between like atoms, where their signs can mislead. Löwdin's are on another scale, and are too positive by the electrons that their orbitals miss, as their mean shows. Atoms' moments are Hirshfeld's. A slab's gap and edges are those of the whole thin slab at its k-points, surface states and underside included, so they aren't the material's own. Those points omit Γ, so they can overstate even the slab's gap, and serve only to compare states. Where a molecule has no bound empty level, its LUMO is a state of its box. The dipole is the whole cell's, and is positive where its positive end is on top.", "in_order": [{"state": "the surface before the step", "is": "a minimum", "lengths_Å": {"Sn11–Cl159": 2.33}, "bonded_neighbours_Å": {"Sn11": "Cl159 2.33, Ge23 2.62, Ge27 2.62, Ge12 2.69", "Cl159": "Sn11 2.33"}, "loewdin_charges_e": {"Sn11": 0.58, "Cl159": -0.26, "mean of all atoms": 0.03}, "gap_eV": {"r²SCAN+rVV10": 1.75, "HSE06-D3(BJ)": 2.15}, "band_edges_from_the_vacuum_eV": {"r²SCAN+rVV10": {"highest_filled": -6.61, "lowest_empty": -4.86}, "HSE06-D3(BJ)": {"highest_filled": -6.87, "lowest_empty": -4.72}}, "dipole_e_Å": -2.07}, {"state": "the arriving gas", "is": "an atom of H", "bonded_neighbours_Å": {"H161": "none"}, "loewdin_charges_e": {"H161": 0.0, "mean of all atoms": 0.0}, "moments_muB": {"molecule": 1.0, "H161": 1.0}}, {"state": "the path's start", "is": "a minimum", "energy_eV": -0.01, "lengths_Å": {"H161–Cl159": 4.14, "Sn11–Cl159": 2.33}}, {"state": "intermediate 1", "is": "a minimum", "energy_eV": -0.07, "lengths_Å": {"H161–Cl159": 3.08, "Sn11–Cl159": 2.33}, "bonded_neighbours_Å": {"Sn11": "Cl159 2.33, Ge23 2.62, Ge27 2.62, Ge12 2.69", "Cl159": "Sn11 2.33", "H161": "none"}, "loewdin_charges_e": {"Sn11": 0.58, "Cl159": -0.26, "H161": -0.01, "mean of all atoms": 0.03}, "moments_muB": {"cell": 1.0, "H161": 0.9}, "gap_eV": {"r²SCAN+rVV10": 1.75, "HSE06-D3(BJ)": 2.15}, "dipole_e_Å": -2.08}, {"state": "the saddle", "is": "a saddle", "energy_eV": -0.02, "lengths_Å": {"H161–Cl159": 2.11, "Sn11–Cl159": 2.36}, "angles_deg": {"Sn11–Cl159–H161": 171}, "imaginary_wavenumber_per_cm": 332, "bonded_neighbours_Å": {"Sn11": "Cl159 2.36, Ge23 2.62, Ge27 2.62, Ge12 2.69", "Cl159": "Sn11 2.36", "H161": "none"}, "loewdin_charges_e": {"Sn11": 0.55, "Cl159": -0.23, "H161": 0.01, "mean of all atoms": 0.03}, "moments_muB": {"cell": 1.0, "H161": 0.77}, "gap_eV": {"r²SCAN+rVV10": 1.74, "HSE06-D3(BJ)": 2.15}, "dipole_e_Å": -2.06}, {"state": "intermediate 2", "is": "a minimum", "energy_eV": -1.42, "lengths_Å": {"H161–Cl159": 1.3, "Sn11–Cl159": 3.3}, "stiff_vibrations_per_cm": [2657], "bonded_neighbours_Å": {"Sn11": "Ge23 2.66, Ge27 2.67, Ge12 2.73", "Cl159": "H161 1.30", "H161": "Cl159 1.30"}, "loewdin_charges_e": {"Sn11": 0.32, "Cl159": -0.15, "H161": 0.25, "mean of all atoms": 0.03}, "moments_muB": {"cell": 1.0, "Sn11": 0.46}, "gap_eV": {"r²SCAN+rVV10": 0.69, "HSE06-D3(BJ)": 1.0}, "dipole_e_Å": -1.91}, {"state": "the path's end", "is": "a minimum", "energy_eV": -1.42, "lengths_Å": {"H161–Cl159": 1.3, "Sn11–Cl159": 3.28}, "stiff_vibrations_per_cm": [2655], "bonded_neighbours_Å": {"Sn11": "Ge27 2.66, Ge23 2.66, Ge12 2.73", "Cl159": "H161 1.30", "H161": "Cl159 1.30"}, "loewdin_charges_e": {"Sn11": 0.32, "Cl159": -0.14, "H161": 0.25, "mean of all atoms": 0.03}, "moments_muB": {"cell": 1.0, "Sn11": 0.46}, "gap_eV": {"r²SCAN+rVV10": 0.7, "HSE06-D3(BJ)": 1.0}, "dipole_e_Å": -1.9}, {"state": "the surface after the step", "is": "a minimum", "bonded_neighbours_Å": {"Sn11": "Ge23 2.65, Ge27 2.65, Ge12 2.73"}, "loewdin_charges_e": {"Sn11": 0.31, "mean of all atoms": 0.03}, "moments_muB": {"cell": 1.0, "Sn11": 0.51}, "gap_eV": {"r²SCAN+rVV10": 0.68, "HSE06-D3(BJ)": 1.01}, "band_edges_from_the_vacuum_eV": {"r²SCAN+rVV10": {"highest_filled": -6.48, "lowest_empty": -5.79}, "HSE06-D3(BJ)": {"highest_filled": -6.71, "lowest_empty": -5.7}}, "dipole_e_Å": -1.93}, {"state": "the leaving gas", "is": "a molecule of HCl", "lengths_Å": {"H161–Cl159": 1.28}, "stiff_vibrations_per_cm": [2971], "bonded_neighbours_Å": {"Cl159": "H161 1.28", "H161": "Cl159 1.28"}, "loewdin_charges_e": {"Cl159": -0.19, "H161": 0.28, "mean of all atoms": 0.05}, "homo_lumo_gap_eV": {"r²SCAN+rVV10": 7.77, "HSE06-D3(BJ)": 8.29}}]}, "structures": {"about": "Positions in Å of the reacting groups and the atoms that hold them, with the vacuum along +z. The slab is periodic in its plane, so two bonded atoms may be printed a cell apart. The minima and saddles are r²SCAN+rVV10's.", "the path's start": "Sn11 8.72 8.00 15.56; Ge12 11.40 8.00 15.40; Ge23 8.06 5.94 14.09; Ge27 8.06 10.06 14.09; Cl159 7.93 8.00 17.75; H161 8.24 9.43 21.62", "the saddle": "Sn11 8.71 8.00 15.56; Ge12 11.40 8.00 15.40; Ge23 8.06 5.94 14.08; Ge27 8.06 10.06 14.08; Cl159 7.85 7.99 17.75; H161 6.79 7.85 19.57", "the path's end": "Sn11 8.66 7.97 15.76; Ge12 11.37 7.99 15.41; Ge23 8.07 5.99 14.08; Ge27 8.07 9.98 14.12; Cl159 9.34 9.21 18.72; H161 8.83 10.34 18.30"}, "run_times": ["relaxations with the learned potential PET-MAD and D3(BJ) (160 atoms): 30 s on 8 vCPUs (AMD EPYC).", "search for the step's paths with the learned potential PET-MAD and D3(BJ) (161 atoms): 1,217 s on 16 vCPUs (Intel Xeon).", "r²SCAN+rVV10 relaxation in our DFT code, with the learned potential PET-MAD choosing the steps (160 atoms): 346 s on 16 vCPUs (Intel Xeon).", "r²SCAN+rVV10 single point in our DFT code, with a search for lower electronic states (160 atoms): 408 s on 16 vCPUs (AMD EPYC).", "r²SCAN+rVV10 relaxation of a molecule in our DFT code, with the learned potential PET-MAD choosing the steps, 2 runs (1 to 2 atoms): 27 to 35 s each on 8 vCPUs (AMD EPYC, Intel Xeon).", "r²SCAN+rVV10 single point of a molecule in our DFT code, with a search for lower electronic states, 2 runs (1 to 2 atoms): 31 to 34 s each on 8 vCPUs (AMD EPYC, Intel Xeon).", "r²SCAN+rVV10 search for saddles and their ends in our DFT code, with the learned potential PET-MAD choosing the steps (161 atoms): 33,251 s on 32 vCPUs (Intel Xeon).", "r²SCAN+rVV10 single point in our DFT code, with a search for lower electronic states, 7 runs (159 to 161 atoms): 266 to 1,436 s each on 32 vCPUs (AMD EPYC, Intel Xeon).", "r²SCAN+rVV10 relaxation in our DFT code, with the learned potential PET-MAD choosing the steps, 2 runs (159 to 161 atoms): 395 to 841 s each on 32 vCPUs (AMD EPYC).", "rev-vdW-DF2 single point of a molecule in our DFT code, with a search for lower electronic states, 2 runs (1 to 2 atoms): 10 to 11 s each on 8 vCPUs (AMD EPYC, AMD EPYC 9755).", "RPBE single point of a molecule in our DFT code, with a search for lower electronic states, 2 runs (1 to 2 atoms): 6 to 7 s each on 8 vCPUs (AMD EPYC, AMD EPYC 9755).", "HSE06-D3(BJ) single point of a molecule in our DFT code, with a search for lower electronic states, 2 runs (1 to 2 atoms): 8 to 12 s each on 8 vCPUs (AMD EPYC, AMD EPYC 9755).", "rev-vdW-DF2 single point in our DFT code, with a search for lower electronic states (160 atoms): 284 s on 16 vCPUs (AMD EPYC).", "RPBE single point in our DFT code, with a search for lower electronic states (160 atoms): 331 s on 16 vCPUs (Intel Xeon).", "HSE06-D3(BJ) single point in our DFT code, with a search for lower electronic states (160 atoms): 49 s on one H100.", "rev-vdW-DF2 single points on 5 structures in our DFT code, with a search for lower electronic states (161 atoms): 1,526 s on 32 vCPUs (Intel Xeon).", "RPBE single points on 5 structures in our DFT code, with a search for lower electronic states (161 atoms): 691 s on 32 vCPUs (AMD EPYC).", "HSE06-D3(BJ) single points on 5 structures in our DFT code, with a search for lower electronic states (161 atoms): 221 s on one H100.", "r²SCAN+rVV10 force constants by finite differences in our DFT code, 5 runs (159 to 161 atoms): 1,555 to 6,048 s each on 32 vCPUs (AMD EPYC, Intel Xeon).", "r²SCAN+rVV10 force constants by finite differences in our DFT code, 2 runs (1 to 2 atoms): 24 to 48 s each on 8 vCPUs (AMD EPYC, Intel Xeon).", "r²SCAN+rVV10 force constants by finite differences in our DFT code (160 atoms): 1,408 s on 16 vCPUs (Intel Xeon).", "single points of a molecule or a capped cluster in HSE06-D3(BJ), ωB97M-V, r²SCAN+rVV10, in a triple-zeta basis, in our DFT code, 8 runs (1 to 15 atoms): 3 to 64 s each on 8 vCPUs (AMD EPYC, Intel Xeon).", "CCSD(T) of a molecule or a capped cluster in a triple-zeta basis, with MP2 in a quadruple-zeta one, in our DFT code, 6 runs (13 to 15 atoms): 133 to 543 s each on 16 vCPUs (AMD EPYC, Intel Xeon).", "CCSD(T) of a molecule or a capped cluster in a triple-zeta basis, with MP2 in a quadruple-zeta one, in our DFT code, 2 runs (1 to 2 atoms): 2 to 10 s each on 8 vCPUs (AMD EPYC, Intel Xeon)."]}